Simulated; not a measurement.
{"formula": "Rb4BiH", "space_group": "Cmcm", "property": "spin–orbit splittings at the band edges", "method": {"name": "r²SCAN with spin–orbit coupling", "program": "dft", "known_error": "In our tests on 11 semiconductors with no atom heavier than tellurium, r²SCAN's split-off energies were typically 5% under the measured ones (in Carrier and Wei, arXiv:cond-mat/0403409), while its gaps are usually too narrow, and its spin splittings have had only one test against measurement (Sakano et al., arXiv:1205.3005)."}, "notes": ["The bands, and so the gap, were made self-consistent with spin–orbit coupling, with no atom moved.", "The crystal has an inversion, which with time reversal keeps every level twofold, so no band's spins are split.", "Coordinates of k are in the reciprocal axes of the conventional cell.", "The remaining notes are on the crystal's structure and ground state.", "Without spin–orbit coupling, the gap in r²SCAN+rVV10 of a compound of Pb, Bi or Po can be far wider than the real one, as it is in PbTe and Bi₂Te₃.", "With spin–orbit coupling a gap in r²SCAN+rVV10 is usually too narrow, so it needn't be nearer the real one than the gap without."], "values": {"r²SCAN_gap_without_the_coupling_eV": 0.94, "r²SCAN_gap_with_the_coupling_eV": 0.77, "valence_top_at": "near k = (0, 0.83, 0.33)", "conduction_bottom_at": "Γ", "valence_spin_splitting_meV": 0, "valence_spin_splitting_coefficient_α_eV_Å": 0, "conduction_spin_splitting_meV": 0, "conduction_spin_splitting_coefficient_α_eV_Å": 0}, "structure": {"cell": {"a": 6.114, "b": 19.409, "c": 7.965}, "sites": [["Rb", "4a", 0, 0, 0], ["Rb", "4c", 0, 0.4254, 0.25], ["Rb", "8f", 0, 0.1927, 0.0088], ["Bi", "4c", 0, 0.6254, 0.25], ["H", "4c", 0, 0.9016, 0.25]], "relaxed_in": "r²SCAN+rVV10", "starting_structure": "a calculated one from the Alexandria database"}, "ground_state": {"method": "r²SCAN+rVV10", "program": "dft", "energy_above_hull_meV_per_atom": 17, "magnetic_order": "none"}, "notes_on_the_results": {"notes": ["Without the coupling, neither edge is a threefold level that lies clear of the other bands, so no split-off energy is given."]}, "run_times": {"this_property": ["r²SCAN single point, 2 runs (12 atoms): 10 s (24 k-points) and 17 s (96 k-points) on 4 vCPUs (Intel Xeon).", "r²SCAN single point with band energies (12 atoms, 48 k-points, bands at 66 k-points): 12 s on 16 vCPUs (Intel Xeon).", "r²SCAN single point with band energies (12 atoms, 48 k-points, bands at 8 k-points): 18 s on 4 vCPUs (Intel Xeon).", "r²SCAN+SOC single point with band energies (12 atoms, 36 k-points, with a search for the band edges over many further k-points): 16 s on 16 vCPUs (Intel Xeon).", "Together these used 10 vCPU-minutes."]}}